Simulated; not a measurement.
{"formula": "Ba5V3O12F", "space_group": "P6_3/m", "property": "refractive index and optical absorption", "method": {"name": "r²SCAN by independent particles, moved to HSE06's gap, without excitons, local fields, phonons or spin–orbit coupling", "program": "dft", "known_error": "In our tests on 54 crystals with direct gaps over 1.2 eV, it missed the refractive index measured below the gap by 3% on average, while Abbe numbers were about a quarter too high, and absorption near the edge was often only half the measured."}, "notes": ["The onsets share the error of HSE06's gap. In our tests on 35 oxides of early transition metals to which it gave over 4 eV, HSE06's gap was always wider than the measured one, mostly an edge of absorption, by 1.0 eV on average.", "The remaining notes are on the crystal's structure and ground state.", "In our tests on thirteen oxides of pentavalent V, the gap in r²SCAN was from 13% narrower than the measured one to 30% wider, and more often wider."], "structure": {"cell": {"a": 10.448, "c": 7.871}, "sites": [["Ba", "4f", "1/3", "2/3", 0.0006], ["Ba", "6h", 0.0151, 0.2552, 0.25], ["V", "6h", 0.4015, 0.3677, 0.25], ["O", "6h", 0.1549, 0.6739, 0.25], ["O", "6h", 0.5339, 0.1249, 0.25], ["O", "12i", 0.0918, 0.3466, 0.5765], ["F", "2a", 0, 0, 0.25]], "relaxed_in": "r²SCAN", "starting_structure": "a calculated one from the Materials Cloud three-dimensional crystals database, as copied in the data set Massive Atomic Diversity"}, "values": {"refractive_index_at_long_wavelengths": 1.85, "electronic_permittivity": 3.42, "refractive_index_at_589_nm": 1.89, "refractive_index_at_589_nm_by_polarisation": {"across c": 1.89, "along c": 1.88}, "birefringence_at_long_wavelengths": 0.002, "birefringence_at_589_nm": 0.003, "abbe_number": 35, "onset_of_direct_absorption_at_1_per_μm_eV": 5.71, "onset_above_band_gap_eV": 0.02, "onset_of_direct_absorption_at_10_per_μm_eV": 5.79, "direct_absorption_at_589_nm_per_μm": 0, "efficiency_of_an_ideal_solar_cell_0.5_μm_thick_by_direct_absorption_percent": 0.0}, "ground_state": {"method": "r²SCAN", "program": "dft", "energy_above_hull_meV_per_atom": 0, "magnetic_order": "none"}, "notes_on_the_results": {"notes": ["Every transition is moved up by 1.23 eV, which makes the least direct gap 5.71 eV, as in HSE06. That is also its band gap, to within 0.02 eV.", "The transition across r²SCAN's least direct gap, at Γ, is weak: its Kane energy 2|p|²/m is 0.63 eV, as a mean over polarisations (0.94 across c and 0.00 along c). That is summed over the 4 transitions within about 0.03 eV of the lowest. The first transition at that point whose mean Kane energy is 1 eV or more lies 0.17 eV higher. But absorption is strong just above that gap, so the transition across the least direct gap doesn't describe the edge.", "The polarisations' onsets lie close together: their spread, from where one reaches 1 per μm to where all do, is 0.02 eV.", "Up to 13 eV, the mean ε₂, smoothed, has peaks of 5.5 at 6.1 eV, 4.2 at 7.4 eV and 5.6 at 9.0 eV."]}, "run_times": {"this_property": ["HSE06 single point with band energies (42 atoms, 12 k-points, bands at 5 k-points): 60 s on 16 vCPUs (AMD EPYC).", "r²SCAN single point with independent-particle optics, 2 runs (42 atoms, 36 k-points): 31 s (1 k-point for the optics, 160 empty bands) and 16 min (227 empty bands) on 16 vCPUs (AMD EPYC).", "Together these used 4.7 vCPU-hours."]}}